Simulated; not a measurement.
{"formula": "BaPd2S4", "space_group": "P2_1/m", "property": "orbital make-up of the electronic states", "method": {"name": "r²SCAN, with Löwdin's projections of the states", "program": "our DFT code", "known_error": "In our tests on 61 crystals, our DFT code and VASP agreed within 0.05 eV on a centre and 1 point on a share nine times in ten, but another choice of orbitals often changes a share by 10 to 60% of itself, and typically moves a centre by 0.1 eV, or by 0.3 for an early metal's d and 0.7 for a metal's p."}, "notes": ["Our DFT code projects the states on free atoms' orbitals, made orthogonal by Löwdin's method, and our own script averages over energy, so counts and shares are approximate.", "A shell's centre is the mean energy of the middle 80% of its filled states, over all its element's atoms, and its marks are the means around their 10% and 90% points. Its count includes its share of the bonds, so a formally empty shell has one too.", "Energies are from the valence-band top, and states are counted down to −12 eV, or −17 for Ba 5p and S 3p. A shell may have gaps between its marks, so its centre is a mean and needn't be a level. Weight in a distant band can pull a mark far out, and the centre too.", "The shares of the highest filled and the lowest empty state are means over any states that are degenerate with them. Those within 0.3 eV can differ, since a flatter band nearby can outweigh that state.", "The rest of the states lies in shells that aren't named, such as most elements' outer s, or in no orbital, as between the atoms. Most metals' empty p shells aren't projected on, so their neighbours' counts and shares take in part of that weight.", "The empty d shell of Ba is projected on for the shares, and not for the counts.", "The d shell of Ba is wide enough to take in part of the neighbours' states, so its weight in the filled states can be too high.", "These states are calculated without spin–orbit coupling, which would split Ba 5p."], "structure": {"cell": {"a": 6.752, "b": 6.819, "c": 7.27, "beta": 110.03}, "sites": [["Ba", "2e", 0.2851, 0.25, 0.4945], ["Pd", "2a", 0, 0, 0], ["Pd", "2e", 0.5172, 0.25, 0.0109], ["S", "2e", 0.0264, 0.25, 0.7877], ["S", "2e", 0.7964, 0.25, 0.5096], ["S", "4f", 0.3676, 0.0047, 0.1443]], "relaxed_in": "r²SCAN", "starting_structure": "a calculated one from the Materials Project"}, "values": {"filled_shells": {"Ba 5p": {"electrons_per_atom": 6.0, "centre_eV": -12.59, "lower_mark_eV": -13.3, "upper_mark_eV": -12.1}, "Pd 4d": {"electrons_per_atom": 8.9, "centre_eV": -2.49, "lower_mark_eV": -5.1, "upper_mark_eV": -0.7}, "S 3p": {"electrons_per_atom": 4.6, "centre_eV": -3.07, "lower_mark_eV": -5.9, "upper_mark_eV": -0.5}}, "shares_within_0.3_eV_of_the_valence_band_top_percent": {"S 3p": 61, "Pd 4d": 31, "Ba 5d": 2, "the rest": 5}, "shares_within_0.3_eV_of_the_conduction_band_bottom_percent": {"S 3p": 45, "Pd 4d": 32, "Ba 5d": 6, "the rest": 17}, "shares_of_the_highest_filled_state_percent": {"S 3p": 67, "Pd 4d": 27, "Ba 5d": 1, "the rest": 5}, "shares_of_the_lowest_empty_state_percent": {"S 3p": 44, "Pd 4d": 33, "Ba 5d": 5, "the rest": 18}}, "ground_state": {"method": "r²SCAN", "program": "our DFT code", "energy_above_hull_meV_per_atom": 0, "magnetic_order": "none"}, "notes_on_the_results": {"notes": ["The highest energy at which Ba 5p holds most of the states is −12.04 eV, and the next band begins 0.70 eV above that.", "The remaining notes are on the crystal's structure and ground state.", "At its size, the gap in r²SCAN is typically 20 to 40% too narrow, by our tests, and can be under half the real one."]}, "run_times": {"this_property": ["Our DFT code, r²SCAN single point with density of states, 2 runs (14 atoms, 4×4×4 k-mesh, 576-point k-mesh for the density of states): 19 to 51 s each on 16 vCPUs (AMD EPYC).", "Of these, the runs added for the analysis of the shells used 14 vCPU-minutes.", "Of these, the runs added for the analysis of the band edges used 5.1 vCPU-minutes."]}}